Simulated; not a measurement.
{"formula": "MgPt6Ga8", "space_group": "R-3", "property": "relaxed structure and formation energy", "method": {"name": "r²SCAN", "program": "our DFT code", "known_error": "On alloys and other crystals with few anions or none in our tests, it missed measured formation enthalpies by 0.05 eV per atom and volumes by 1.5% on average. Its competing phases and elements may have used any of our builds. Put on one zero, their energies agreed within 0.13 meV per atom in nine of ten, but about one magnetic run in fifty ended in another state."}, "notes": ["A learned potential took the relaxation's first steps, and DFT finished it. No distortion of lower symmetry was looked for, except any that an order of spins or orbitals brings, so the crystal may be unstable against one.", "The values with spin–orbit coupling rest on a further run, with no atom moved. All the others leave it out. In our tests on six compounds, our DFT code and VASP differed by 0.01 eV per atom on average in the coupling's effect on the formation energy.", "The hull is built from a list of measured and predicted phases of these elements, in the same method. Most of those were relaxed by a learned potential and then loosely by DFT, which in a few left the potential's cell as it was.", "In our tests the cohesive energies of 22 transition metals missed by 0.4 eV per atom on average, and a compound carries its elements' errors in proportion.", "The states at the Fermi level are averaged over about 0.1 eV.", "A label such as Ga1 counts that element's sites, in the structure's order.", "The formation energy is relative to hcp Mg, fcc Pt and α-Ga.", "Our list of phases has no other structure of this formula, so none was compared."], "values": {"formation_energy_eV_per_atom": -0.693, "energy_above_hull_meV_per_atom": 0, "cohesive_energy_eV_per_atom": 4.59, "band_gap_eV": 0.0, "states_at_fermi_level_per_eV_per_atom": 0.21, "unenhanced_sommerfeld_coefficient_mJ_per_K2_per_mol_of_atoms": 0.48, "density_g_per_cm3": 11.77, "volume_Å3_per_atom": 16.49, "magnetic_order": "none", "formation_energy_with_spin_orbit_eV_per_atom": -0.667, "band_gap_with_spin_orbit_eV": 0.0, "states_at_fermi_level_with_spin_orbit_per_eV_per_atom": 0.21, "dimensions_of_bonding": 3, "is_polar": false, "nearest_neighbours_Å": {"Pt–Ga": 2.5, "Mg–Pt": 2.68}, "neighbours": {"Mg": "6 Pt at 2.68 Å and 6 Ga at 2.99 Å", "Pt": "7 Ga at 2.50 to 2.72 Å, 1 Mg at 2.68 Å and 1 Pt at 2.92 Å", "Ga1": "6 Pt (3 at 2.58 and 3 at 2.60 Å) and 6 Ga (3 at 3.10 and 3 at 3.13 Å)", "Ga2": "5 Pt at 2.50 to 2.72 Å, 5 Ga at 2.86 to 3.13 Å and 1 Mg at 2.99 Å"}, "lowest_mixture_of_other_formulas": [{"formula": "PtGa", "space_group": "P6_3/mmc", "share_of_atoms": 0.4, "formation_energy_eV_per_atom": -0.708, "structure_is_from": "Alexandria"}, {"formula": "PtGa2", "space_group": "Fm-3m", "share_of_atoms": 0.4, "formation_energy_eV_per_atom": -0.63, "structure_is_from": "the Materials Project"}, {"formula": "MgPtGa", "space_group": "Pnma", "share_of_atoms": 0.2, "formation_energy_eV_per_atom": -0.782, "structure_is_by_analogy": true}], "energy_above_that_mixture_meV_per_atom": -1}, "structure": {"cell": {"a": 7.407, "c": 15.614}, "sites": [["Mg", "3a", 0, 0, 0], ["Pt", "18f", 0.0012, 0.3429, 0.9439], ["Ga", "6c", 0, 0, 0.3331], ["Ga", "18f", 0.0035, 0.3214, 0.1175]], "relaxed_in": "r²SCAN", "before_relaxation": {"source": "a calculated one from the Alexandria database", "space_group": "R-3", "cell": {"a": 7.492, "c": 15.749}, "sites": [["Mg", "3a", 0, 0, 0], ["Pt", "18f", 0.0014, 0.3428, 0.9434], ["Ga", "6c", 0, 0, 0.333], ["Ga", "18f", 0.0041, 0.3215, 0.1169]]}}, "notes_on_the_results": {"notes": ["The relaxed crystal is itself among the listed phases, one from Alexandria.", "No lower state came from starting with parallel spins."]}, "run_times": {"relaxation_and_ground_state": ["The learned potential PET-MAD, first guess at the structure, which DFT may not use (15 atoms): 11 s on 4 vCPUs (Intel Xeon).", "Our DFT code, r²SCAN single point, 2 runs (15 atoms): 16 s (50 k-points, spin-polarised) and 16 s (162 k-points, light settings) on 4 vCPUs (AMD EPYC).", "Our DFT code, r²SCAN single point, 3 runs (15 atoms): from 9 s (162 k-points, spin-polarised, light settings) to 14 s (448 k-points) on 16 vCPUs (AMD EPYC), summing to 32 s.", "Our DFT code, r²SCAN relaxation (15 atoms, 162 k-points, 6 steps): 15 s on 16 vCPUs (AMD EPYC).", "Our DFT code, r²SCAN single point with band energies (15 atoms, 162 k-points, bands at 172 k-points): 19 s on 16 vCPUs (AMD EPYC).", "Our DFT code, r²SCAN single point with density of states (15 atoms, 80 k-points, 640-point k-mesh for the density of states): 12 s on 16 vCPUs (AMD EPYC).", "Our DFT code, r²SCAN+SOC single point with density of states (15 atoms, 80 k-points, 640-point k-mesh for the density of states): 39 s on 16 vCPUs (AMD EPYC).", "Together these used 34 vCPU-minutes."]}}